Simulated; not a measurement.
{"formula": "BaMg3TiN4", "space_group": "Cm", "property": "point defect", "of": {"defect": "Ti on Mg's site", "site": ["Mg", "2a", 0.651, 0, 0.8303]}, "method": {"name": "HSE06 supercell at one k-point, with the atoms held where r²SCAN left them after a search in PBEsol, and corrected for its size", "program": "VASP 6.6.1, with our DFT code for the band gap and the permittivities, and pydefect 0.10.1 for the correction"}, "notes": ["Where Ti has a partly filled d or f shell, its levels are less sure, since its structures and spins come from semilocal functionals, and a hybrid too can misplace such a shell.", "Each charge's spin was chosen at a k-point that splits degenerate levels, and in PBEsol unless another came close there, so a higher one may be the true one. Only the nearest neighbours are listed, so longer bonds may be left out.", "The remaining notes are on the crystal's structure and ground state.", "The gap in r²SCAN is typically 20 to 30% too narrow, by our tests."], "caution": "Some of these results are doubtful; see the notes after them.", "values": {"host_band_gap_eV": 3.33, "stable_charges": [2, 1, 0], "transition_levels": [{"charges": "+2/+1", "above_valence_band_eV": 2.6, "below_conduction_band_eV": 0.73}, {"charges": "+1/0", "above_valence_band_eV": null, "below_conduction_band_eV": null}]}, "structure": {"cell": {"a": 11.807, "b": 3.516, "c": 8.434, "beta": 134.28}, "sites": [["Ba", "2a", 0, 0, 0], ["Mg", "2a", 0.1848, 0, 0.5553], ["Mg", "2a", 0.3748, 0, 0.1948], ["Mg", "2a", 0.651, 0, 0.8303], ["Ti", "2a", 0.8204, 0, 0.4572], ["N", "2a", 0.2541, 0, 0.8546], ["N", "2a", 0.4044, 0, 0.6183], ["N", "2a", 0.62, 0, 0.3696], ["N", "2a", 0.7781, 0, 0.1967]], "relaxed_in": "r²SCAN", "starting_structure": "a calculated one, made by putting other elements into a structure from the Materials Project or the Crystallography Open Database and relaxing it with the learned potential PET-OMat"}, "ground_state": {"method": "r²SCAN", "program": "our DFT code", "energy_above_hull_meV_per_atom": 0, "magnetic_order": "none"}, "notes_on_the_results": {"notes": ["Charges from +2 to −2 were calculated, in a supercell of 72 atoms whose images lie 11.0 Å apart. There, at one mean-value k-point, away from Γ, VASP relaxed 23 defect structures with PBEsol, and then, with r²SCAN, the best at each charge that the defect held. A relaxation stops, often at its first step in the second functional, once it is predicted to gain under 4 meV more in the first or 8 meV in the second, and that gain is counted. One that runs out of steps may have up to 50 meV left. The size correction (after Kumagai and Oba) uses a static permittivity of 14.8 to 17.2 by axis. Of three sites it is on the one that is lowest at a charge of +2, by 0.24 and 0.56 eV in PBEsol. Its other charges were started only there, and on another site its levels may differ.", "VASP then ran HSE06 on six of the defect's structures and on the perfect cell, with the atoms held. Those are the states that were stable in r²SCAN or might become so, with any other spin that lay lowest in PBEsol but that neither of the two could hold, and the hybrid hasn't tested any other charge. The valence-band top is the perfect cell's highest level, moved by r²SCAN's step from its k-point to the true top, and the gap of 3.3 eV is HSE06's by our DFT code.", "A carrier is widely spread in the hybrid. In so small a cell its exchange with itself and the size correction then make its level too deep, so that isn't settled.", "As the Fermi level rises through the gap, the defect's charge goes from +2 to +1, then 0. (+2/+1) lies 2.60 eV above the valence-band top and 0.73 eV below the conduction-band bottom. (+1/0) isn't settled, and came out 3.12 eV above the valence-band top and 0.21 eV below the conduction-band bottom. No negative state was found to be stable in the gap (though the crossing (0/−1) lies only 0.01 eV inside the conduction band).", "Counting from the valence-band top, the study from r²SCAN's energies, in the same gap, has (+2/+1) at 2.44 eV; (+1/0) unsettled at 3.24 eV. That study's energy at a charge of +1 isn't plain r²SCAN's, whose self-interaction tends to spread a carrier. The trapped electron's energy is taken from its orbital, as calculated in the same structure without that carrier.", "At a charge of +2, it has 4 N at 1.91 to 2.03 Å, where Mg had 4 N at 2.07 to 2.31 Å. At a charge of +1, with one unpaired electron and 59% of the atoms' spin on one Ti, it has 4 N at 1.93 to 2.08 Å, where Mg had 4 N at 2.07 to 2.31 Å. At a charge of 0, with two unpaired electrons and 49% of the atoms' spin on two Ti, it has 4 N at 1.94 to 2.04 Å, where Mg had 4 N at 2.07 to 2.31 Å.", "At a charge of 0 a carrier has a wide orbital, which in so small a cell gains up to 0.13 eV too much by exchange with itself, so it may be bound that much less. With self-interaction taken out, the study in r²SCAN traps an electron 0.89 eV from the conduction-band bottom, at a charge of +1. Methods can differ by half an eV or more on such a carrier, even on one structure.", "HSE06 often makes so wide a gap too narrow, by a few tenths of an eV or, in the widest, by over 2 eV, so levels may lie further from one edge or both than is given, and one just inside the true gap may be missed."], "on_the_method": {"known_error": "This sort of defect wasn't checked systematically, but donors' levels deeper than 0.1 eV were 0.3 eV from measured ones on average, and anion vacancies' 0.5 eV."}}, "run_times": {"this_property": ["Our DFT code, r²SCAN single point (9 atoms, 81 k-points): 16 s on 4 vCPUs (Intel Xeon).", "Our DFT code, HSE06 single point with band energies (9 atoms, 81 k-points, bands at 8 k-points): 83 s on 16 vCPUs (AMD EPYC).", "Our DFT code, r²SCAN single point with band energies (9 atoms, 192 k-points, bands at 4 k-points): 18 s on 4 vCPUs (Intel Xeon).", "Our DFT code, r²SCAN DFPT Γ-point phonons, permittivity and Born charges with their ground state (9 atoms, 144 k-points, further k-points of its own for the field's response): 22 s on 16 vCPUs (AMD EPYC).", "pydefect, finite-size charge corrections, 32 runs: 2 to 3 s each on 4 vCPUs (AMD EPYC), summing to 71 s.", "Its runs, timed or not, include those on the perfect crystal, and the semilocal search for the defect's structures."]}}